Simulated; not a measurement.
{"formula": "Ti4FeZn", "space_group": "P4/mmm", "property": "relaxed structure and formation energy", "method": {"name": "r²SCAN", "program": "dft", "known_error": "On alloys and other crystals with few anions or none in our tests, it missed measured formation enthalpies by 0.05 eV per atom and volumes by 1.5% on average. Its competing phases and elements may have used any of our builds. Put on one zero, their energies agreed within 0.13 meV per atom in nine of ten, but about one magnetic run in fifty ended in another state."}, "notes": ["A learned potential took the relaxation's first steps, and DFT finished it. No distortion of lower symmetry was looked for, except any that an order of spins or orbitals brings, so the crystal may be unstable against one.", "The hull is built from a list of measured and predicted phases of these elements, in the same method. Most of those were relaxed by a learned potential and then loosely by DFT, which in a few left the potential's cell as it was.", "In our tests the cohesive energies of 22 transition metals missed by 0.4 eV per atom on average, and a compound carries its elements' errors in proportion.", "The states at the Fermi level are averaged over about 0.1 eV.", "A label such as Ti1 counts that element's sites, in the structure's order.", "The formation energy is relative to ω-Ti (lower in r²SCAN than its usual form), ferromagnetic bcc Fe and hcp Zn.", "Our list of phases has no other structure of this formula, so none was compared.", "r²SCAN puts the magnetic metals Cr, Fe and Co too low in energy beside many of their compounds, so one that has been made can seem unstable, most of all where that element is among its competing phases. In our tests, the formation energies of CoSb, Co₂P, Zr₂Co, HfCo₂, FeGe, FeSi and Cr₃Si lay about 0.1 to 0.2 eV per atom above measured ones, but those of Pt's alloys with Cr or Fe (CrPt₃, FePt, FePt₃ and Fe₃Pt) lay about as far below.", "This is the lowest state found from 13 collinear starts."], "values": {"formation_energy_eV_per_atom": -0.147, "energy_above_hull_meV_per_atom": 20, "cohesive_energy_eV_per_atom": 4.29, "band_gap_eV": 0.0, "states_at_fermi_level_per_eV_per_atom": 0.59, "unenhanced_sommerfeld_coefficient_mJ_per_K2_per_mol_of_atoms": 1.4, "density_g_per_cm3": 5.75, "volume_Å3_per_atom": 15.06, "magnetic_order": "none", "dimensions_of_bonding": 3, "is_polar": false, "nearest_neighbours_Å": {"Ti–Fe": 2.56, "Ti–Zn": 2.76}, "neighbours": {"Ti1": "4 Zn at 2.76 Å and 8 Ti (4 at 2.81 and 4 at 2.96 Å)", "Ti2": "4 Fe at 2.56 Å and 9 Ti (4 at 2.81, 1 at 2.93 and 4 at 2.96 Å)", "Fe": "8 Ti at 2.56 Å and 4 Fe at 2.96 Å", "Zn": "8 Ti at 2.76 Å and 4 Zn at 2.96 Å [cuboctahedron]"}, "lowest_mixture_of_other_formulas": [{"formula": "Ti2Zn", "space_group": "I4/mmm", "share_of_atoms": 0.5, "formation_energy_eV_per_atom": -0.18, "structure_is_from": "the Materials Project"}, {"formula": "TiFe", "space_group": "Pm-3m", "share_of_atoms": 0.333, "formation_energy_eV_per_atom": -0.228, "structure_is_from": "the Materials Project"}, {"formula": "Ti", "share_of_atoms": 0.167}], "energy_above_that_mixture_meV_per_atom": 20}, "structure": {"cell": {"a": 2.965, "c": 10.282}, "sites": [["Ti", "2g", 0, 0, 0.3248], ["Ti", "2h", 0.5, 0.5, 0.1424], ["Fe", "1a", 0, 0, 0], ["Zn", "1d", 0.5, 0.5, 0.5]], "relaxed_in": "r²SCAN", "before_relaxation": {"source": "a calculated one from the Open Quantum Materials Database", "space_group": "P4/mmm", "cell": {"a": 2.959, "c": 10.348}, "sites": [["Ti", "2g", 0, 0, 0.3224], ["Ti", "2h", 0.5, 0.5, 0.1424], ["Fe", "1a", 0, 0, 0], ["Zn", "1d", 0.5, 0.5, 0.5]]}}, "notes_on_the_results": {"notes": ["The relaxed crystal is itself among the listed phases, one from OQMD."]}, "run_times": {"relaxation_and_ground_state": ["The learned potential PET-OMat, first guess at the structure, which DFT may not use (6 atoms): 13 s on 4 vCPUs (AMD EPYC).", "r²SCAN single point, 19 runs: from 5 s (6 atoms, 432 k-points, light settings) to 2.2 min (24 atoms, 128 k-points, spin-polarised, light settings) on 4 vCPUs, summing to 6.9 min.", "r²SCAN single point, 2 runs (24 atoms, spin-polarised): 44 s (108 k-points, light settings) and 1.8 min (288 k-points) on 16 vCPUs (AMD EPYC).", "r²SCAN relaxation, 2 runs (6 atoms, 400 k-points, spin-polarised, 5 steps): 40 to 44 s each on 4 vCPUs (Intel Xeon).", "r²SCAN relaxation, 4 runs (spin-polarised): from 25 s (6 atoms, 392 k-points, 11 steps) to 44 s (12 atoms, 192 k-points, 8 steps) on 16 vCPUs, summing to 2.0 min.", "r²SCAN single point, 3 runs (6 atoms, spin-polarised, light settings): from 13 s (324 k-points) to 27 s (400 k-points) on 4 vCPUs (AMD EPYC), summing to 61 s.", "r²SCAN single point with band energies (6 atoms, 484 k-points, bands at 241 k-points): 15 s on 4 vCPUs (Intel Xeon 6975P-C).", "Together these used 1.9 vCPU-hours."]}}